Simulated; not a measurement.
{"series": "H beside an impurity on one Ga site of β-Ga₂O₃ (at Ga52) in a stack of amorphous SiO₂ on β-Ga₂O₃(-201), by the impurity", "what_changes": "the impurity", "about": "These values are gathered from the members' own records, and the series may have further members that aren't given here. A pair of members is compared in the methods that have both. The methods disagree on it if two put it in opposite orders, each by more than any stated margin, and it's otherwise too close to tell if one is within that margin. Signs are counted likewise. A percentage is null where the mean size is within the margin. Agreement between methods doesn't show that they're right.", "quantities": [{"quantity": "the binding energy against the free atoms or radicals, in eV, with the Fermi level at mid-gap in β-Ga₂O₃", "methods_and_checks": ["Plane-wave PAW DFT, with waves that fade out about a cutoff of 510 eV and end at 561, the one k-point (¼, ¼, ¼) and 0.01 eV of Gaussian smearing. The meta-GGA r²SCAN and the screened hybrid HSE06 each relaxed all the atoms, at a fixed lattice. The learned potential PET-MAD proposed the forms. Each defect is in its lowest held charge, and a group such as OH is whole unless a note says otherwise. A layer's band edges are calculated apart, in the same functional on a k-mesh, and lined up by the potential at its inner atoms. They are the bulk material's, and lack a thin layer's confinement, though a monolayer's are those of the lone sheet. A crystal's have r²SCAN's shift from spin–orbit coupling, which nothing else has, and a glass's lie in the tails of its bands. Against 10 measured activation energies of H₂'s reaction with dangling bonds and of the H's loss, with zero-point terms, HSE06 was 0.35 eV off on average (16% of their size). That missed our marks, but beat predicting no change between like cases. The others' mean misses were: HISS 0.36 eV (17%), r²SCAN 0.39 eV (18%). At the Si and Ge of a channel, its barriers counted from H₂ in the gas were on average 0.33 eV too low (21%), and its energies to free an H atom 0.48 eV too high (18%). Some of the measured barriers count from H₂ dissolved in the oxide, which could move that first error by 0.1 eV (6%) either way. Those are all in Si, SiGe, SiC or SiO₂, and no other material's, passivant's or step's energy was checked. r²SCAN's anharmonic X–H stretches were on average 2.6% from 12 measured ones, some of them on free surfaces. That failed our check, as it did no better between like cases than predicting no change. Against 10 measured levels of dangling bonds at Si and SiC under SiO₂, HSE06 was 0.58 eV off on average (28% of the gap). That failed our check, as it did no better between like cases than predicting no change. On Si its +1/0 levels were on average 0.31 eV too low (28%), and its 0/−1 levels 0.13 eV too high (12%). On SiC those of a C adatom over a second-layer C, which may not be the measured centre, were 2.01 eV too high (62%). Against 46 measured levels of main-group defects in bulk crystals, placed in the middle of such stacks' channels, HSE06 gave a value for 43, and was 0.13 eV off on average (7% of the gap). That missed our marks, but beat predicting no change between like cases. Against 24 measured levels of transition metals placed likewise, HSE06 was 0.18 eV off on average (13% of the gap). That passed our check. Against 9 measured levels in insulators, which are less surely assigned, HSE06 gave a value for 7, and was 0.54 eV off on average (8% of the insulator's calculated gap), mostly too low. That missed our marks, but beat predicting no change between like cases. Against 36 measured valence offsets at insulators, HSE06 was 0.73 eV off on average (36% of their size), mostly too low. That missed our marks, but beat predicting no change between like cases. HSE06's isotropic hyperfine couplings were a median of 22% from 9 measured ones. That missed our marks, but beat predicting no change between like cases. For amorphous SiO₂ on β-Ga₂O₃(-201), the HSE06 barrier for holes from β-Ga₂O₃ into amorphous SiO₂, as a mean over its interfaces, is 0.39 eV (39%) under the median of 3 laboratories' measurements, which span 0.8 eV. On amorphous SiO₂ on β-Ga₂O₃(-201): In HSE06 the clean stack has filled states on O up to 0.4 eV over the crystal's valence edge, which can take a hole from a defect."], "members": [{"member": "Al", "note": "At mid-gap HSE06 has the charge 0 when bare, and +1 with the passivant. Bare: In HSE06 these atoms have left their sites in the clean stack, by up to 1.6 Å: in charge +2, O185. The energies and levels of such a charge include that rearrangement. Bare: In HSE06's charge +2 the stack's own anions have bonded to each other (O138–O185), which takes two holes. A level that makes such a bond may be the stack's own, and the search reaches it beside only some defects. With the passivant: In HSE06's charge +3 the stack's own anions have bonded to each other (O138–O185), which takes two holes. A level that makes such a bond may be the stack's own, and the search reaches it beside only some defects.", "HSE06": 3.48, "HISS": 3.6, "r²SCAN": 3.21}, {"member": "Si", "note": "At mid-gap HSE06 has the charge +1 when bare, and +2 with the passivant.", "HSE06": 3.54, "HISS": 3.65, "r²SCAN": 3.24}, {"member": "Sn", "note": "At mid-gap HSE06 has the charge +1 when bare, and +2 with the passivant. With the passivant: In HSE06 these atoms have left their sites in the clean stack, by up to 2.6 Å: in charge 0, Ga57. The energies and levels of such a charge include that rearrangement.", "HSE06": 2.96, "HISS": 2.97, "r²SCAN": 2.73}, {"member": "W", "note": "At mid-gap HSE06 has the charge +2 when bare, and +3 with the passivant. With the passivant: In HSE06 these atoms have left their sites in the clean stack, by up to 3.8 Å: in charge +1 and 0, Ga57. The energies and levels of such a charge include that rearrangement. With the passivant: In charge +2 the atoms ended in different forms in HSE06 and r²SCAN, so part of their difference is one of structure.", "HSE06": 2.56, "HISS": 2.59, "r²SCAN": 2.29}], "agreement": {"margin": 0.05, "all methods": {"on_each_member's_sign": {"agree": 4, "disagree": 0}, "on_each_pair's_order": {"agree": 5, "disagree": 0, "too_close_to_tell": 1}}, "HISS against HSE06": {"on_each_member's_sign": {"agree": 4, "disagree": 0}, "on_each_pair's_order": {"agree": 5, "disagree": 0, "too_close_to_tell": 1}, "mean_difference": 0.0675, "mean_absolute_difference_as_percent_of_the_mean_size": 2.2, "mean_absolute_difference_in_changes_between_members_as_percent_of_their_mean_size": 11.8}, "r²SCAN against HSE06": {"on_each_member's_sign": {"agree": 4, "disagree": 0}, "on_each_pair's_order": {"agree": 5, "disagree": 0, "too_close_to_tell": 1}, "mean_difference": -0.267, "mean_absolute_difference_as_percent_of_the_mean_size": 8.5, "mean_absolute_difference_in_changes_between_members_as_percent_of_their_mean_size": 6.1}}}, {"quantity": "the energy that passivation takes up, in eV, with atoms exchanged with their elements and the Fermi level at mid-gap in β-Ga₂O₃", "methods_and_checks": ["Plane-wave PAW DFT, with waves that fade out about a cutoff of 510 eV and end at 561, the one k-point (¼, ¼, ¼) and 0.01 eV of Gaussian smearing. The meta-GGA r²SCAN and the screened hybrid HSE06 each relaxed all the atoms, at a fixed lattice. The learned potential PET-MAD proposed the forms. Each defect is in its lowest held charge, and a group such as OH is whole unless a note says otherwise. A layer's band edges are calculated apart, in the same functional on a k-mesh, and lined up by the potential at its inner atoms. They are the bulk material's, and lack a thin layer's confinement, though a monolayer's are those of the lone sheet. A crystal's have r²SCAN's shift from spin–orbit coupling, which nothing else has, and a glass's lie in the tails of its bands. Against 10 measured activation energies of H₂'s reaction with dangling bonds and of the H's loss, with zero-point terms, HSE06 was 0.35 eV off on average (16% of their size). That missed our marks, but beat predicting no change between like cases. The others' mean misses were: HISS 0.36 eV (17%), r²SCAN 0.39 eV (18%). At the Si and Ge of a channel, its barriers counted from H₂ in the gas were on average 0.33 eV too low (21%), and its energies to free an H atom 0.48 eV too high (18%). Some of the measured barriers count from H₂ dissolved in the oxide, which could move that first error by 0.1 eV (6%) either way. Those are all in Si, SiGe, SiC or SiO₂, and no other material's, passivant's or step's energy was checked. r²SCAN's anharmonic X–H stretches were on average 2.6% from 12 measured ones, some of them on free surfaces. That failed our check, as it did no better between like cases than predicting no change. Against 10 measured levels of dangling bonds at Si and SiC under SiO₂, HSE06 was 0.58 eV off on average (28% of the gap). That failed our check, as it did no better between like cases than predicting no change. On Si its +1/0 levels were on average 0.31 eV too low (28%), and its 0/−1 levels 0.13 eV too high (12%). On SiC those of a C adatom over a second-layer C, which may not be the measured centre, were 2.01 eV too high (62%). Against 46 measured levels of main-group defects in bulk crystals, placed in the middle of such stacks' channels, HSE06 gave a value for 43, and was 0.13 eV off on average (7% of the gap). That missed our marks, but beat predicting no change between like cases. Against 24 measured levels of transition metals placed likewise, HSE06 was 0.18 eV off on average (13% of the gap). That passed our check. Against 9 measured levels in insulators, which are less surely assigned, HSE06 gave a value for 7, and was 0.54 eV off on average (8% of the insulator's calculated gap), mostly too low. That missed our marks, but beat predicting no change between like cases. Against 36 measured valence offsets at insulators, HSE06 was 0.73 eV off on average (36% of their size), mostly too low. That missed our marks, but beat predicting no change between like cases. HSE06's isotropic hyperfine couplings were a median of 22% from 9 measured ones. That missed our marks, but beat predicting no change between like cases. For amorphous SiO₂ on β-Ga₂O₃(-201), the HSE06 barrier for holes from β-Ga₂O₃ into amorphous SiO₂, as a mean over its interfaces, is 0.39 eV (39%) under the median of 3 laboratories' measurements, which span 0.8 eV. On amorphous SiO₂ on β-Ga₂O₃(-201): In HSE06 the clean stack has filled states on O up to 0.4 eV over the crystal's valence edge, which can take a hole from a defect."], "members": [{"member": "Al", "note": "At mid-gap HSE06 has the charge 0 when bare, and +1 with the passivant. Bare: In HSE06 these atoms have left their sites in the clean stack, by up to 1.6 Å: in charge +2, O185. The energies and levels of such a charge include that rearrangement. Bare: In HSE06's charge +2 the stack's own anions have bonded to each other (O138–O185), which takes two holes. A level that makes such a bond may be the stack's own, and the search reaches it beside only some defects. With the passivant: In HSE06's charge +3 the stack's own anions have bonded to each other (O138–O185), which takes two holes. A level that makes such a bond may be the stack's own, and the search reaches it beside only some defects.", "HSE06": -1.21, "HISS": -1.34, "r²SCAN": -0.88}, {"member": "Si", "note": "At mid-gap HSE06 has the charge +1 when bare, and +2 with the passivant.", "HSE06": -1.28, "HISS": -1.39, "r²SCAN": -0.91}, {"member": "Sn", "note": "At mid-gap HSE06 has the charge +1 when bare, and +2 with the passivant. With the passivant: In HSE06 these atoms have left their sites in the clean stack, by up to 2.6 Å: in charge 0, Ga57. The energies and levels of such a charge include that rearrangement.", "r²SCAN": -0.4}, {"member": "W", "note": "At mid-gap HSE06 has the charge +2 when bare, and +3 with the passivant. With the passivant: In HSE06 these atoms have left their sites in the clean stack, by up to 3.8 Å: in charge +1 and 0, Ga57. The energies and levels of such a charge include that rearrangement. With the passivant: In charge +2 the atoms ended in different forms in HSE06 and r²SCAN, so part of their difference is one of structure.", "HSE06": -0.29, "HISS": -0.33, "r²SCAN": 0.04}]}, {"quantity": "the level +3/+2 with the passivant, in eV over the valence edge of β-Ga₂O₃", "methods_and_checks": ["Plane-wave PAW DFT, with waves that fade out about a cutoff of 510 eV and end at 561, the one k-point (¼, ¼, ¼) and 0.01 eV of Gaussian smearing. The meta-GGA r²SCAN and the screened hybrid HSE06 each relaxed all the atoms, at a fixed lattice. The learned potential PET-MAD proposed the forms. Each defect is in its lowest held charge, and a group such as OH is whole unless a note says otherwise. A layer's band edges are calculated apart, in the same functional on a k-mesh, and lined up by the potential at its inner atoms. They are the bulk material's, and lack a thin layer's confinement, though a monolayer's are those of the lone sheet. A crystal's have r²SCAN's shift from spin–orbit coupling, which nothing else has, and a glass's lie in the tails of its bands. Against 10 measured activation energies of H₂'s reaction with dangling bonds and of the H's loss, with zero-point terms, HSE06 was 0.35 eV off on average (16% of their size). That missed our marks, but beat predicting no change between like cases. The others' mean misses were: HISS 0.36 eV (17%), r²SCAN 0.39 eV (18%). At the Si and Ge of a channel, its barriers counted from H₂ in the gas were on average 0.33 eV too low (21%), and its energies to free an H atom 0.48 eV too high (18%). Some of the measured barriers count from H₂ dissolved in the oxide, which could move that first error by 0.1 eV (6%) either way. Those are all in Si, SiGe, SiC or SiO₂, and no other material's, passivant's or step's energy was checked. r²SCAN's anharmonic X–H stretches were on average 2.6% from 12 measured ones, some of them on free surfaces. That failed our check, as it did no better between like cases than predicting no change. Against 10 measured levels of dangling bonds at Si and SiC under SiO₂, HSE06 was 0.58 eV off on average (28% of the gap). That failed our check, as it did no better between like cases than predicting no change. On Si its +1/0 levels were on average 0.31 eV too low (28%), and its 0/−1 levels 0.13 eV too high (12%). On SiC those of a C adatom over a second-layer C, which may not be the measured centre, were 2.01 eV too high (62%). Against 46 measured levels of main-group defects in bulk crystals, placed in the middle of such stacks' channels, HSE06 gave a value for 43, and was 0.13 eV off on average (7% of the gap). That missed our marks, but beat predicting no change between like cases. Against 24 measured levels of transition metals placed likewise, HSE06 was 0.18 eV off on average (13% of the gap). That passed our check. Against 9 measured levels in insulators, which are less surely assigned, HSE06 gave a value for 7, and was 0.54 eV off on average (8% of the insulator's calculated gap), mostly too low. That missed our marks, but beat predicting no change between like cases. Against 36 measured valence offsets at insulators, HSE06 was 0.73 eV off on average (36% of their size), mostly too low. That missed our marks, but beat predicting no change between like cases. HSE06's isotropic hyperfine couplings were a median of 22% from 9 measured ones. That missed our marks, but beat predicting no change between like cases. For amorphous SiO₂ on β-Ga₂O₃(-201), the HSE06 barrier for holes from β-Ga₂O₃ into amorphous SiO₂, as a mean over its interfaces, is 0.39 eV (39%) under the median of 3 laboratories' measurements, which span 0.8 eV. On amorphous SiO₂ on β-Ga₂O₃(-201): In HSE06 the clean stack has filled states on O up to 0.4 eV over the crystal's valence edge, which can take a hole from a defect."], "members": [{"member": "Al", "note": "In HSE06 these two charges are never the lowest together. Bare: In HSE06 these atoms have left their sites in the clean stack, by up to 1.6 Å: in charge +2, O185. The energies and levels of such a charge include that rearrangement. Bare: In HSE06's charge +2 the stack's own anions have bonded to each other (O138–O185), which takes two holes. A level that makes such a bond may be the stack's own, and the search reaches it beside only some defects. With the passivant: In HSE06's charge +3 the stack's own anions have bonded to each other (O138–O185), which takes two holes. A level that makes such a bond may be the stack's own, and the search reaches it beside only some defects.", "HSE06": 1.1, "HISS": 1.79, "TASK": -0.2, "r²SCAN": -0.04}, {"member": "W", "note": "With the passivant: In HSE06 these atoms have left their sites in the clean stack, by up to 3.8 Å: in charge +1 and 0, Ga57. The energies and levels of such a charge include that rearrangement. With the passivant: In charge +2 the atoms ended in different forms in HSE06 and r²SCAN, so part of their difference is one of structure.", "HSE06": 2.46, "HISS": 2.92, "TASK": 1.9, "r²SCAN": 1.65}], "agreement": {"margin": 0.05, "HISS against HSE06": {"on_each_member's_sign": {"agree": 2, "disagree": 0}, "on_each_pair's_order": {"agree": 1, "disagree": 0}, "mean_difference": 0.575, "mean_absolute_difference_as_percent_of_the_mean_size": 32.3, "mean_absolute_difference_in_changes_between_members_as_percent_of_their_mean_size": 16.9}, "TASK against HSE06": {"on_each_member's_sign": {"agree": 1, "disagree": 1}, "on_each_pair's_order": {"agree": 1, "disagree": 0}, "mean_difference": -0.93, "mean_absolute_difference_as_percent_of_the_mean_size": 52.2, "mean_absolute_difference_in_changes_between_members_as_percent_of_their_mean_size": 54.4}, "r²SCAN against HSE06": {"on_each_member's_sign": {"agree": 1, "disagree": 0, "too_close_to_tell": 1}, "on_each_pair's_order": {"agree": 1, "disagree": 0}, "mean_difference": -0.975, "mean_absolute_difference_as_percent_of_the_mean_size": 54.8, "mean_absolute_difference_in_changes_between_members_as_percent_of_their_mean_size": 24.3}}}, {"quantity": "the level +2/+1 with the passivant, in eV over the valence edge of β-Ga₂O₃", "methods_and_checks": ["Plane-wave PAW DFT, with waves that fade out about a cutoff of 510 eV and end at 561, the one k-point (¼, ¼, ¼) and 0.01 eV of Gaussian smearing. The meta-GGA r²SCAN and the screened hybrid HSE06 each relaxed all the atoms, at a fixed lattice. The learned potential PET-MAD proposed the forms. Each defect is in its lowest held charge, and a group such as OH is whole unless a note says otherwise. A layer's band edges are calculated apart, in the same functional on a k-mesh, and lined up by the potential at its inner atoms. They are the bulk material's, and lack a thin layer's confinement, though a monolayer's are those of the lone sheet. A crystal's have r²SCAN's shift from spin–orbit coupling, which nothing else has, and a glass's lie in the tails of its bands. Against 10 measured activation energies of H₂'s reaction with dangling bonds and of the H's loss, with zero-point terms, HSE06 was 0.35 eV off on average (16% of their size). That missed our marks, but beat predicting no change between like cases. The others' mean misses were: HISS 0.36 eV (17%), r²SCAN 0.39 eV (18%). At the Si and Ge of a channel, its barriers counted from H₂ in the gas were on average 0.33 eV too low (21%), and its energies to free an H atom 0.48 eV too high (18%). Some of the measured barriers count from H₂ dissolved in the oxide, which could move that first error by 0.1 eV (6%) either way. Those are all in Si, SiGe, SiC or SiO₂, and no other material's, passivant's or step's energy was checked. r²SCAN's anharmonic X–H stretches were on average 2.6% from 12 measured ones, some of them on free surfaces. That failed our check, as it did no better between like cases than predicting no change. Against 10 measured levels of dangling bonds at Si and SiC under SiO₂, HSE06 was 0.58 eV off on average (28% of the gap). That failed our check, as it did no better between like cases than predicting no change. On Si its +1/0 levels were on average 0.31 eV too low (28%), and its 0/−1 levels 0.13 eV too high (12%). On SiC those of a C adatom over a second-layer C, which may not be the measured centre, were 2.01 eV too high (62%). Against 46 measured levels of main-group defects in bulk crystals, placed in the middle of such stacks' channels, HSE06 gave a value for 43, and was 0.13 eV off on average (7% of the gap). That missed our marks, but beat predicting no change between like cases. Against 24 measured levels of transition metals placed likewise, HSE06 was 0.18 eV off on average (13% of the gap). That passed our check. Against 9 measured levels in insulators, which are less surely assigned, HSE06 gave a value for 7, and was 0.54 eV off on average (8% of the insulator's calculated gap), mostly too low. That missed our marks, but beat predicting no change between like cases. Against 36 measured valence offsets at insulators, HSE06 was 0.73 eV off on average (36% of their size), mostly too low. That missed our marks, but beat predicting no change between like cases. HSE06's isotropic hyperfine couplings were a median of 22% from 9 measured ones. That missed our marks, but beat predicting no change between like cases. For amorphous SiO₂ on β-Ga₂O₃(-201), the HSE06 barrier for holes from β-Ga₂O₃ into amorphous SiO₂, as a mean over its interfaces, is 0.39 eV (39%) under the median of 3 laboratories' measurements, which span 0.8 eV. On amorphous SiO₂ on β-Ga₂O₃(-201): In HSE06 the clean stack has filled states on O up to 0.4 eV over the crystal's valence edge, which can take a hole from a defect."], "members": [{"member": "Al", "note": "In HSE06 these two charges are never the lowest together. Bare: In HSE06 these atoms have left their sites in the clean stack, by up to 1.6 Å: in charge +2, O185. The energies and levels of such a charge include that rearrangement. Bare: In HSE06's charge +2 the stack's own anions have bonded to each other (O138–O185), which takes two holes. A level that makes such a bond may be the stack's own, and the search reaches it beside only some defects. With the passivant: In HSE06's charge +3 the stack's own anions have bonded to each other (O138–O185), which takes two holes. A level that makes such a bond may be the stack's own, and the search reaches it beside only some defects.", "HSE06": 0.28, "HISS": 0.75, "TASK": -0.78, "r²SCAN": -0.46}, {"member": "Sn", "note": "In HSE06 these two charges are never the lowest together. With the passivant: In HSE06 these atoms have left their sites in the clean stack, by up to 2.6 Å: in charge 0, Ga57. The energies and levels of such a charge include that rearrangement.", "HSE06": 3.74, "HISS": 4.38, "TASK": 3.04, "r²SCAN": 2.83}, {"member": "W", "note": "With the passivant: In HSE06 these atoms have left their sites in the clean stack, by up to 3.8 Å: in charge +1 and 0, Ga57. The energies and levels of such a charge include that rearrangement. With the passivant: In charge +2 the atoms ended in different forms in HSE06 and r²SCAN, so part of their difference is one of structure.", "HSE06": 2.82, "HISS": 3.85, "TASK": 2.29, "r²SCAN": 1.88}], "agreement": {"margin": 0.05, "HISS against HSE06": {"on_each_member's_sign": {"agree": 3, "disagree": 0}, "on_each_pair's_order": {"agree": 3, "disagree": 0}, "mean_difference": 0.713, "mean_absolute_difference_as_percent_of_the_mean_size": 31.3, "mean_absolute_difference_in_changes_between_members_as_percent_of_their_mean_size": 16.2}, "TASK against HSE06": {"on_each_member's_sign": {"agree": 2, "disagree": 1}, "on_each_pair's_order": {"agree": 3, "disagree": 0}, "mean_difference": -0.763, "mean_absolute_difference_as_percent_of_the_mean_size": 33.5, "mean_absolute_difference_in_changes_between_members_as_percent_of_their_mean_size": 15.3}, "r²SCAN against HSE06": {"on_each_member's_sign": {"agree": 2, "disagree": 1}, "on_each_pair's_order": {"agree": 3, "disagree": 0}, "mean_difference": -0.863, "mean_absolute_difference_as_percent_of_the_mean_size": 37.9, "mean_absolute_difference_in_changes_between_members_as_percent_of_their_mean_size": 5.8}}}, {"quantity": "the level +1/0 with the passivant, in eV over the valence edge of β-Ga₂O₃", "methods_and_checks": ["Plane-wave PAW DFT, with waves that fade out about a cutoff of 510 eV and end at 561, the one k-point (¼, ¼, ¼) and 0.01 eV of Gaussian smearing. The meta-GGA r²SCAN and the screened hybrid HSE06 each relaxed all the atoms, at a fixed lattice. The learned potential PET-MAD proposed the forms. Each defect is in its lowest held charge, and a group such as OH is whole unless a note says otherwise. A layer's band edges are calculated apart, in the same functional on a k-mesh, and lined up by the potential at its inner atoms. They are the bulk material's, and lack a thin layer's confinement, though a monolayer's are those of the lone sheet. A crystal's have r²SCAN's shift from spin–orbit coupling, which nothing else has, and a glass's lie in the tails of its bands. Against 10 measured activation energies of H₂'s reaction with dangling bonds and of the H's loss, with zero-point terms, HSE06 was 0.35 eV off on average (16% of their size). That missed our marks, but beat predicting no change between like cases. The others' mean misses were: HISS 0.36 eV (17%), r²SCAN 0.39 eV (18%). At the Si and Ge of a channel, its barriers counted from H₂ in the gas were on average 0.33 eV too low (21%), and its energies to free an H atom 0.48 eV too high (18%). Some of the measured barriers count from H₂ dissolved in the oxide, which could move that first error by 0.1 eV (6%) either way. Those are all in Si, SiGe, SiC or SiO₂, and no other material's, passivant's or step's energy was checked. r²SCAN's anharmonic X–H stretches were on average 2.6% from 12 measured ones, some of them on free surfaces. That failed our check, as it did no better between like cases than predicting no change. Against 10 measured levels of dangling bonds at Si and SiC under SiO₂, HSE06 was 0.58 eV off on average (28% of the gap). That failed our check, as it did no better between like cases than predicting no change. On Si its +1/0 levels were on average 0.31 eV too low (28%), and its 0/−1 levels 0.13 eV too high (12%). On SiC those of a C adatom over a second-layer C, which may not be the measured centre, were 2.01 eV too high (62%). Against 46 measured levels of main-group defects in bulk crystals, placed in the middle of such stacks' channels, HSE06 gave a value for 43, and was 0.13 eV off on average (7% of the gap). That missed our marks, but beat predicting no change between like cases. Against 24 measured levels of transition metals placed likewise, HSE06 was 0.18 eV off on average (13% of the gap). That passed our check. Against 9 measured levels in insulators, which are less surely assigned, HSE06 gave a value for 7, and was 0.54 eV off on average (8% of the insulator's calculated gap), mostly too low. That missed our marks, but beat predicting no change between like cases. Against 36 measured valence offsets at insulators, HSE06 was 0.73 eV off on average (36% of their size), mostly too low. That missed our marks, but beat predicting no change between like cases. HSE06's isotropic hyperfine couplings were a median of 22% from 9 measured ones. That missed our marks, but beat predicting no change between like cases. For amorphous SiO₂ on β-Ga₂O₃(-201), the HSE06 barrier for holes from β-Ga₂O₃ into amorphous SiO₂, as a mean over its interfaces, is 0.39 eV (39%) under the median of 3 laboratories' measurements, which span 0.8 eV. On amorphous SiO₂ on β-Ga₂O₃(-201): In HSE06 the clean stack has filled states on O up to 0.4 eV over the crystal's valence edge, which can take a hole from a defect."], "members": [{"member": "Sn", "note": "In HSE06 these two charges are never the lowest together. With the passivant: In HSE06 these atoms have left their sites in the clean stack, by up to 2.6 Å: in charge 0, Ga57. The energies and levels of such a charge include that rearrangement.", "HSE06": 3.58, "HISS": 4.35, "TASK": 3.07, "r²SCAN": 2.69}, {"member": "W", "note": "With the passivant: In HSE06 these atoms have left their sites in the clean stack, by up to 3.8 Å: in charge +1 and 0, Ga57. The energies and levels of such a charge include that rearrangement. With the passivant: In charge +2 the atoms ended in different forms in HSE06 and r²SCAN, so part of their difference is one of structure.", "HSE06": 4.04, "HISS": 4.6, "TASK": 3.35, "r²SCAN": 3.25}], "agreement": {"margin": 0.05, "HISS against HSE06": {"on_each_member's_sign": {"agree": 2, "disagree": 0}, "on_each_pair's_order": {"agree": 1, "disagree": 0}, "mean_difference": 0.665, "mean_absolute_difference_as_percent_of_the_mean_size": 17.5, "mean_absolute_difference_in_changes_between_members_as_percent_of_their_mean_size": 45.7}, "TASK against HSE06": {"on_each_member's_sign": {"agree": 2, "disagree": 0}, "on_each_pair's_order": {"agree": 1, "disagree": 0}, "mean_difference": -0.6, "mean_absolute_difference_as_percent_of_the_mean_size": 15.7, "mean_absolute_difference_in_changes_between_members_as_percent_of_their_mean_size": 39.1}, "r²SCAN against HSE06": {"on_each_member's_sign": {"agree": 2, "disagree": 0}, "on_each_pair's_order": {"agree": 1, "disagree": 0}, "mean_difference": -0.84, "mean_absolute_difference_as_percent_of_the_mean_size": 22.0, "mean_absolute_difference_in_changes_between_members_as_percent_of_their_mean_size": 21.7}}}]}